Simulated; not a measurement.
{"formula": "RbNiPu2Se4", "space_group": "Cmcm", "property": "Bader charges", "method": {"name": "r²SCAN+rVV10, with Bader's analysis of the density", "program": "our DFT code", "known_error": "In our tests on over 100 crystals, our DFT code's and VASP's mean charges of an element differed by 0.01 e in the median, and by about 0.3 e at most, in perchlorates, where our DFT code's match a calculation with all the electrons."}, "notes": ["Sites are numbered by element in the order of the structure's list, and are given only where an element's atoms differ by 0.05 e or more.", "A Bader charge is not an oxidation state: in a salt it's usually smaller, and in an alloy it also counts how the atoms share the space.", "Our own script averages the atoms' charges, and gives any maximum of the density on a bond between two like atoms of a non-metal or metalloid to those atoms.", "Electrons between the atoms, as in an electride, count as an atom's unless the density has a maximum there.", "The values leave out spin–orbit coupling.", "The remaining notes are on the crystal's structure and ground state.", "A partly filled 5f shell has several states in r²SCAN, and a calculation can end in one that is up to 0.1 eV per atom above the lowest, with another gap and another ranking of the magnetic orders. In our tests, r²SCAN's volumes for metals with moments on plutonium ran from 6% too small to 10% too large.", "The ground state's moments on plutonium are the spins alone, without the orbital moments that spin–orbit coupling brings. The real moments on plutonium, and their order, may be quite different, and in many such metals they vanish.", "DFT can miss strong correlation in the 5f bands of plutonium, so the real states at the Fermi level may be quite different.", "Without a U, r²SCAN+rVV10 can turn an insulating sulfide or selenide with moments into a metal, as r²SCAN did GaV₄S₈ in our tests, though most such metals had no gap in HSE06 either.", "r²SCAN+rVV10 can give a metal moments that are too large, or that the real one lacks, and can choose the wrong order."], "caution": "The crystal's structure or ground state is in some doubt; see the notes after the results.", "structure": {"cell": {"a": 4.155, "b": 14.52, "c": 14.178}, "sites": [["Rb", "4c", 0, 0.1061, 0.25], ["Ni", "4c", 0, 0.8406, 0.25], ["Pu", "8f", 0, 0.366, 0.0589], ["Se", "4a", 0, 0, 0], ["Se", "4c", 0, 0.424, 0.25], ["Se", "8f", 0, 0.2602, 0.6157]], "relaxed_in": "r²SCAN+rVV10", "starting_structure": "a calculated one from the Alexandria database"}, "values": {"mean_charges_e": {"Rb": 0.8, "Ni": 0.35, "Pu": 1.67, "Se": -1.12}, "charges_of_unlike_sites_e": {"Se1": -1.26, "Se2": -1.01, "Se3": -1.11}, "mean_basin_volumes_Å3": {"Rb": 26.4, "Ni": 14.4, "Pu": 21.5, "Se": 32.5}}, "ground_state": {"method": "r²SCAN+rVV10", "program": "our DFT code", "energy_above_hull_meV_per_atom": 29, "magnetic_order": "antiferromagnetic", "kind_of_order_is_decided_in_this_method": false}, "notes_on_the_results": {"notes": ["The remaining notes are on the crystal's structure and ground state.", "The magnetic order is undecided, since the lowest states are too close to rank with confidence."]}, "run_times": {"this_property": ["Our DFT code, r²SCAN+rVV10 single point with Bader charges (32 atoms, 120 k-points, spin-polarised): 5.2 min on 16 vCPUs (Intel Xeon)."]}}